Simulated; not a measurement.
{"formula": "C10H10ClNO", "space_group": "P2_1", "property": "orbital make-up of the electronic states", "method": {"name": "r²SCAN+rVV10, with Löwdin's projections of the states", "program": "our DFT code", "known_error": "In our tests on 61 crystals, our DFT code and VASP agreed within 0.05 eV on a centre and 1 point on a share nine times in ten, but another choice of orbitals often changes a share by 10 to 60% of itself, and typically moves a centre by 0.1 eV, or by 0.3 for an early metal's d and 0.7 for a metal's p."}, "notes": ["Our DFT code projects the states on free atoms' orbitals, made orthogonal by Löwdin's method, and our own script averages over energy, so counts and shares are approximate.", "A shell's centre is the mean energy of the middle 80% of its filled states, over all its element's atoms, and its marks are the means around their 10% and 90% points. Its count includes its share of the bonds, so a formally empty shell has one too.", "Energies are from the valence-band top, and states are counted down to −12 eV. A shell may have gaps between its marks, so its centre is a mean and needn't be a level. Weight in a distant band can pull a mark far out, and the centre too.", "The shares of the highest filled and the lowest empty state are means over any states that are degenerate with them. Those within 0.3 eV can differ, since a flatter band nearby can outweigh that state.", "The rest of the states lies in shells that aren't named, such as most elements' outer s, or in no orbital, as between the atoms.", "The remaining notes are on the crystal's structure and ground state.", "In a crystal of molecules, the gap in r²SCAN+rVV10 was typically 35 to 45% narrower than by G₀W₀ in our tests."], "caution": "Some of these results are doubtful; see the notes after them.", "values": {"filled_shells": {"C 2p": {"electrons_per_atom": 2.8, "centre_eV": -5.39, "lower_mark_eV": -9.7, "upper_mark_eV": -1.6}, "H 1s": {"electrons_per_atom": 0.6, "centre_eV": -6.01, "lower_mark_eV": -9.9, "upper_mark_eV": -3.6}, "O 2p": {"electrons_per_atom": 4.7, "centre_eV": -4.96, "lower_mark_eV": -9.5, "upper_mark_eV": -1.1}, "N 2p": {"electrons_per_atom": 2.8, "centre_eV": -6.42, "lower_mark_eV": -10.4, "upper_mark_eV": -2.6}, "Cl 3p": {"electrons_per_atom": 5.7, "centre_eV": -0.95, "lower_mark_eV": -1.6, "upper_mark_eV": -0.8}}, "shares_within_0.3_eV_of_the_valence_band_top_percent": {"C 2p": 71, "O 2p": 21, "N 2p": 5, "Cl 3p": 2, "H 1s": 1, "the rest": 1}, "shares_within_0.3_eV_of_the_conduction_band_bottom_percent": {"C 2p": 76, "N 2p": 18, "O 2p": 2, "H 1s": 2, "the rest": 3}, "shares_of_the_highest_filled_state_percent": {"C 2p": 73, "O 2p": 20, "N 2p": 5, "Cl 3p": 1, "the rest": 1}, "shares_of_the_lowest_empty_state_percent": {"C 2p": 75, "N 2p": 18, "O 2p": 3, "H 1s": 1, "the rest": 3}}, "structure": {"cell": {"a": 5.15, "b": 13.291, "c": 6.596, "beta": 99.69}, "sites": [["C", "2a", 0.0015, 0, 0.4125], ["C", "2a", 0.0832, 0.4658, 0.4136], ["C", "2a", 0.0983, 0.5897, 0.6801], ["C", "2a", 0.2765, 0.5201, 0.3314], ["C", "2a", 0.2843, 0.6474, 0.6025], ["C", "2a", 0.3233, 0.2606, 0.5889], ["C", "2a", 0.3729, 0.4829, 0.1581], ["C", "2a", 0.3492, 0.1264, 0.831], ["C", "2a", 0.3792, 0.6123, 0.4239], ["C", "2a", 0.4395, 0.0357, 0.9216], ["H", "2a", -0.0045, 0.8983, 0.6658], ["H", "2a", 0.032, 0.6177, 0.8173], ["H", "2a", 0.1437, 0.9569, 0.3442], ["H", "2a", 0.1774, 0.2819, 0.6824], ["H", "2a", 0.2041, 0.1725, 0.8895], ["H", "2a", 0.2346, 0.254, 0.4283], ["H", "2a", 0.2941, 0.4124, 0.0907], ["H", "2a", 0.286, 0.75, 0.8128], ["H", "2a", 0.3578, 0.0077, 0.0515], ["H", "2a", 0.4817, 0.3155, 0.6059], ["O", "2a", 0.3758, 0.7333, 0.6926], ["N", "2a", 0.4335, 0.1626, 0.6653], ["Cl", "2a", 0.12, 0.7984, 0.036]], "relaxed_in": "r²SCAN+rVV10", "starting_structure": "a measured one from the Crystallography Open Database"}, "ground_state": {"method": "r²SCAN+rVV10", "program": "our DFT code", "energy_above_hull_meV_per_atom": 203, "magnetic_order": "none"}, "notes_on_the_results": {"notes": ["What a shell has below the lowest energy that is counted, as in the 2s bands of N, O and F, is left out, so its count can be short. That limit may run through a band here, so the marks and centres of N 2p may depend on it."]}, "run_times": {"this_property": ["Our DFT code, r²SCAN+rVV10 single point with density of states (46 atoms, 60 k-points, 495-point k-mesh for the density of states): 1.7 min on 16 vCPUs (AMD EPYC)."]}}